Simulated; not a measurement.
{"formula": "ScHf2Pd2", "space_group": "P4/mbm", "property": "electric field gradients and quadrupole couplings", "method": {"name": "r²SCAN", "program": "our DFT code", "known_error": "In our tests on 74 crystals, 83 quadrupole couplings of various elements lay typically 10% from the measured ones, and within 25% four times in five, though small ones can be far off."}, "notes": ["The gradients are for atoms at rest. Vzz is the tensor's principal value of largest size. A coupling is the size of eQVzz/h, for the isotope's tabulated quadrupole moment Q (Stone, IAEA, INDC(NDS)-0833, 2021).", "Spin–orbit coupling is left out, which can move the gradients at and beside Hf. In our tests it moved some heavy elements' by next to nothing, and Bi's in Bi₂Se₃ by over half.", "The gradient at Pd is what is left of large parts that cancel. In our repeats of gradients over 0.3 × 10²¹ V/m² that passed our other checks, our DFT code's and VASP's sizes differed by over a quarter at 3 of 36 sites of Pd and 12 of 55 of Pt."], "caution": "Some of these results are doubtful; see the notes after them.", "values": {"sites": {"Sc": {"Vzz_1e21_V_per_m2": 3.99, "asymmetry": 0.0, "Vzz_axis": "along c (towards a neighbouring Sc)", "isotope": "45Sc", "quadrupole_coupling_size_MHz": 21.2, "highest_NQR_line_MHz": 4.54}, "Hf": {"Vzz_1e21_V_per_m2": 10.6, "asymmetry": 0.18, "isotope": "177Hf", "quadrupole_coupling_size_MHz": 867, "highest_NQR_line_MHz": 185}, "Pd": {"Vzz_1e21_V_per_m2": 13.0, "asymmetry": 0.04, "isotope": "105Pd", "quadrupole_coupling_size_MHz": 207, "highest_NQR_line_MHz": 62.1}}}, "structure": {"cell": {"a": 7.666, "c": 3.303}, "sites": [["Sc", "2a", 0, 0, 0], ["Hf", "4h", 0.1681, 0.6681, 0.5], ["Pd", "4g", 0.371, 0.871, 0]], "relaxed_in": "r²SCAN", "starting_structure": "a calculated one from the Alexandria database"}, "ground_state": {"method": "r²SCAN", "program": "our DFT code", "energy_above_hull_meV_per_atom": 118, "magnetic_order": "none"}, "notes_on_the_results": {"notes": ["At Hf and Pd, a coarser mesh of k-points may change the gradient by up to a quarter, or by 0.04 × 10²¹ V/m² where it is small."]}, "run_times": {"this_property": ["Our DFT code, r²SCAN single point with electric field gradients (10 atoms, 2,106 k-points): 28 s on 16 vCPUs (Intel Xeon).", "Our DFT code, r²SCAN single point with electric field gradients (10 atoms, 980 k-points): 69 s on 4 vCPUs (Intel Xeon).", "Together these used 12 vCPU-minutes."]}}